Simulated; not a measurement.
{"material": "amorphous In₄₆Ga₂₇Zn₂₇ oxide", "nominal_atomic_percent": {"Ga": 11.42, "In": 19.45, "O": 57.72, "Zn": 11.42}, "how_its_cells_were_made": "The learned potential PET-MAD-S 1.6 cooled 6 melts of about 98 atoms (starting temperature 3200 to 3400 K) at 71 to 74 K/ps, with its pressure corrected to DFT's, to 45% of their starting temperature, and then to 300 K in a few ps. VASP, in r²SCAN+rVV10 without spin, then relaxed each glass's atoms and volume at 0 K. Springs kept the hot anions from pairing. So fast a quench leaves more disorder than a real glass has, and the composition may really crystallise or unmix.", "cell": "Number 3 of 6. One cell's values scatter about the glass's.", "atoms_in_the_cell": {"Ga": 11, "In": 19, "O": 56, "Zn": 11}, "structure": {"method": "A learned potential's quench, last relaxed in r²SCAN+rVV10 by our DFT code.", "cubic_cell_side_angstrom": 10.693, "positions_angstrom": {"Ga": [[2.66, 10.1, 9.12], [0.53, 0.15, 6.43], [3.87, 10.55, 1.78], [8.46, 0.64, 8.13], [4.84, 2.5, 5.18], [1.76, 3.64, 4.41], [9.88, 3.17, 2.48], [4.92, 4.79, 9.33], [2.63, 4.2, 6.94], [4.72, 7.98, 10.47], [2.83, 2.17, 10.23]], "In": [[7.62, 7.53, 5.76], [4.62, 9.9, 5.18], [6.94, 4.81, 3.88], [6.7, 8.87, 2.72], [10.52, 6.01, 6.39], [7.11, 1.42, 2.82], [10.35, 0.83, 0.0], [7.74, 3.38, 10.27], [9.84, 10.31, 3.3], [9.65, 6.9, 3.35], [7.84, 6.68, 8.95], [10.44, 8.69, 8.47], [7.49, 3.93, 7.1], [7.02, 10.62, 10.68], [10.59, 3.19, 8.38], [1.63, 8.24, 0.92], [9.92, 5.58, 0.39], [4.32, 3.26, 1.85], [1.88, 8.53, 4.22]], "O": [[10.56, 5.19, 2.48], [0.43, 1.92, 6.72], [9.57, 7.45, 10.0], [4.1, 5.11, 7.57], [8.2, 9.98, 1.71], [6.64, 0.27, 8.66], [3.21, 1.5, 1.26], [6.79, 6.04, 7.24], [0.71, 10.24, 4.71], [8.36, 6.74, 1.6], [8.1, 3.3, 3.12], [6.86, 1.93, 0.76], [9.59, 10.21, 7.17], [8.37, 8.54, 4.01], [5.98, 3.93, 5.57], [3.96, 8.8, 8.62], [5.44, 7.62, 1.61], [3.62, 0.98, 9.06], [3.1, 2.96, 5.6], [8.51, 5.84, 4.81], [6.45, 9.19, 6.35], [9.54, 4.11, 6.67], [1.16, 7.05, 7.96], [1.04, 9.67, 10.08], [5.03, 1.01, 6.23], [1.65, 9.82, 7.51], [9.07, 1.99, 9.24], [6.47, 8.3, 9.77], [5.64, 10.38, 1.48], [1.7, 4.24, 8.5], [6.1, 3.29, 8.61], [8.98, 10.15, 9.81], [8.63, 0.93, 4.33], [3.98, 6.35, 10.01], [0.18, 2.89, 4.02], [3.92, 3.64, 10.48], [2.6, 7.22, 2.66], [1.57, 5.0, 5.67], [3.47, 8.23, 5.59], [0.31, 7.35, 4.87], [10.69, 8.62, 2.16], [9.11, 7.4, 7.3], [9.02, 4.83, 9.18], [5.22, 2.23, 3.42], [3.36, 9.95, 3.43], [7.92, 1.81, 6.71], [1.07, 2.02, 9.84], [6.25, 10.44, 4.02], [9.56, 3.56, 0.7], [3.41, 9.25, 0.43], [1.26, 6.25, 0.33], [5.49, 4.96, 2.35], [6.57, 5.29, 10.17], [2.75, 4.13, 2.94], [5.74, 6.67, 4.52], [10.19, 1.25, 1.97]], "Zn": [[4.41, 6.61, 3.03], [2.17, 5.96, 9.32], [5.13, 5.85, 6.16], [5.82, 9.21, 8.13], [5.26, 1.57, 8.13], [2.66, 8.01, 7.27], [7.37, 0.19, 5.63], [1.74, 5.51, 2.14], [9.61, 2.37, 5.46], [9.1, 8.57, 0.75], [6.59, 6.1, 1.19]]}}, "density": {"method": "The volume that VASP's r²SCAN+rVV10 gave after the learned potential's quench.", "known_error": "It was 4% from the measured density (root mean square) in 45 oxide glasses and dense films.", "g_per_cm3": 6.2}, "thermal_conductivity": {"method": "Calculated by the harmonic theory of Allen and Feldman, in r²SCAN+rVV10 without spin, by our plane-wave PAW DFT code. That relaxed the cell's atoms again at its volume, to 0.003 eV/Å, and found its force constants by perturbation theory, at 500 eV and Γ. They were interpolated to 4×4×4 wavevectors, with the long-ranged forces of the Born charges. A mode's diffusivity sums its couplings to the others by the heat flux, and we gave that sum's delta function a Gaussian's standard deviation of 1 meV, which is four spacings of the lower half of the modes. The modes have Bose–Einstein statistics, and the structure is frozen at every temperature. Anharmonicity, the long free paths of sound waves, any electrons' heat and a film's interfaces are left out.", "known_error": "It usually reads low, and it failed its check on films. For about 55 bulk oxide glasses at room temperature, it gave a median 0.8 of the measured value, and 0.65 to 1.1 for eight in ten. About a quarter of those were measured as diffusivities, which we multiplied by our own heat capacities. For 19 oxide and nitride films the median was 0.8 too, but that range was 0.5 to 1.6, and it predicted the changes between one laboratory's films no better than assuming none. In–Zn and In–Ga–Zn oxides read 0.45 to 0.75, and no oxide of Hf or Zr could be checked. Other temperatures are nearly unchecked, and the cold values can be much lower still, as Si₃N₄'s was at 100 K.", "at_300_k_w_per_m_k": 0.819, "along_x_y_and_z_at_300_k_w_per_m_k": [0.813, 0.762, 0.883], "by_temperature_w_per_m_k": {"100 K": 0.464, "150 K": 0.609, "200 K": 0.707, "250 K": 0.774, "300 K": 0.819, "400 K": 0.874, "500 K": 0.903, "600 K": 0.921}}, "dielectric_response": {"method": "Perturbation theory in r²SCAN+rVV10 by our DFT code, on a shifted 2×2×2 mesh, with the ions' part from the harmonic modes at Γ. One soft mode can dominate that part in a cell.", "known_error": "These weren't themselves checked against measurements. In 356 oxide cells both constants were a median 2% above those of a method in VASP, whose static constant erred by about 25% against measured oxides. That one was 1.6 to 1.8 times too high for five of nine films with much La or Zr, and only 0.4 to 0.6 of the four highest measured constants, those of Nb₂O₅, SrTa₂O₆, LaLuO₃ and a bismuth borate.", "electronic_dielectric_constant": 4.22, "static_dielectric_constant": 13.8, "mean_born_charges_e": {"Ga": 2.95, "In": 3.22, "O": -2.09, "Zn": 2.12}}, "run_times": ["r²SCAN+rVV10 relaxation, perturbation theory with a field and Allen–Feldman sums in our DFT code (97 atoms): 623 s on 16 vCPUs (AMD EPYC)."]}